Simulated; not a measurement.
{"formula": "NaV3(PO4)3", "space_group": "Ima2", "property": "refractive index and optical absorption", "method": {"name": "r²SCAN+U by independent particles, moved to HSE06's gap, without excitons, local fields, phonons or spin–orbit coupling", "program": "dft"}, "notes": ["Those differ slightly, which adds to the error of any difference between the runs, and can by itself fail a check.", "HSE06 can hold up moments and open a false gap in a compound that is really a metal, as many with one d electron or a mixed valence are.", "Coordinates of k are in the reciprocal axes of the conventional cell.", "The remaining notes are on the crystal's structure and ground state.", "In our tests on oxides, the gap in r²SCAN with a U missed measured ones by 0.5 eV on average, and was about as often too wide as too narrow.", "r²SCAN+U can choose the wrong magnetic order, or give one to a crystal that really has none.", "With a U, an order of the d orbitals can distort a crystal far more than it really does."], "caution": "Some of these results are doubtful; see the notes after them.", "values": {"refractive_index_at_589_nm": null, "onset_of_direct_absorption_at_1_per_μm_eV": null}, "structure": {"cell": {"a": 13.248, "b": 6.438, "c": 10.543}, "sites": [["Na", "4b", 0.25, 0.1025, 0], ["V", "4a", 0, 0, 0.4838], ["V", "8c", 0.1336, 0.7455, 0.7314], ["P", "4b", 0.25, 0.5814, 0.9818], ["P", "8c", 0.0726, 0.2473, 0.7342], ["O", "4b", 0.25, 0.7227, 0.8604], ["O", "4b", 0.25, 0.736, 0.0957], ["O", "8c", 0.0048, 0.7097, 0.8443], ["O", "8c", 0.0081, 0.707, 0.1251], ["O", "8c", 0.1353, 0.0586, 0.7644], ["O", "8c", 0.135, 0.0649, 0.1973], ["O", "8c", 0.1553, 0.0512, 0.4834]], "relaxed_in": "r²SCAN+U (U = 1 eV on V)", "starting_structure": "a measured one from the Crystallography Open Database"}, "ground_state": {"method": "r²SCAN+U", "program": "dft", "energy_above_hull_meV_per_atom": 0, "magnetic_order": "antiferromagnetic"}, "notes_on_the_results": {"notes": ["The unshifted direct gap is under 0.15 eV. The dipoles grow as one over that gap, and a shift doesn't shrink them, so the absorption near the edge can be far too high. So none of the figures in these notes is given as a value.", "Optical spectrum by independent particles, in the DFT code with r²SCAN+U, without excitons, local fields, phonons or spin–orbit coupling. Every transition is moved up by 0.14 eV, which makes the least direct gap 0.26 eV, as in HSE06. The band gap in HSE06 is 0.24 eV, and without phonons nothing is absorbed between the two.", "The transition across r²SCAN+U's least direct gap, at the zone-boundary point k = (0.5, 0.5, 0), is weak: its Kane energy 2|p|²/m is 0.02 eV, as a mean over polarisations (0.01 along a, 0.04 along b and 0.00 along c). No transition at that point up to 3.0 eV higher has a mean Kane energy of 1 eV. But absorption is strong just above that gap, from transitions at other k-points, so this one doesn't describe the edge, which is given no Kane energy.", "Averaged over polarisations, absorption reaches 1 per μm (10⁴ cm⁻¹) at 0.26 eV, which is 0.02 eV above the band gap of 0.24 eV, and 10 per μm at 0.28 eV. At 589 nm (2.10 eV) it is 0.01 per μm.", "The polarisations' onsets lie close together: their spread, from where one reaches 1 per μm to where all do, is 0.06 eV.", "Up to 7 eV, the mean ε₂ has peaks of 0.19 at 1.6 eV and 0.97 at 4.0 eV.", "With the ions held, the mean permittivity is 13.51 in the static limit, for a long-wave index of 3.68 and a birefringence of 1.857. At 589 nm the mean refractive index is 1.71 (1.71 along a, 1.72 along b and 1.70 along c), with a birefringence of 0.025. That photon's energy lies above the direct gap, so the index there is the real part of a complex one, and can change fast with the wavelength. The mean index rises by 0.1193 from 656 to 486 nm, for an Abbe number of 5.9, which doesn't count, since the crystal absorbs at or near those wavelengths.", "Sunlight (AM1.5G) offers 69.0 mA/cm² above the band gap of 0.24 eV, of which a film 500 nm thick on a mirror, with no reflection at its front, absorbs 30.0. With only the radiative loss of a perfect absorber with that gap, the film's efficiency would be 0.8%.", "The shift exceeds the gap that it corrects, so the strength of the absorption near the edge is uncertain. In a magnet one shift for all transitions is crude, and those within an ion's own shell, which colour many such crystals, are missing.", "The remaining notes are on the crystal's structure and ground state.", "The crystal's relaxation began in space group Imma with 38 atoms in the primitive cell, and didn't keep that symmetry.", "Against the structure on which the magnetic orders were first compared, the lowest one's relaxation shifts atoms by up to 0.18 Å."], "on_the_method": {"known_error": "Our tests don't cover a spectrum that fails its checks."}}, "run_times": {"this_property": ["HSE06 single point (38 atoms, 24 k-points, spin-polarised): 3.3 min on 16 vCPUs (AMD EPYC).", "PBEsol+U single point, 2 runs (38 atoms, 16 k-points, spin-polarised): 35 to 84 s each on 4 vCPUs (AMD EPYC).", "PBEsol+U search for the lowest filling of the orbitals (38 atoms, 16 k-points, spin-polarised, light settings): 2.0 min on 16 vCPUs (AMD EPYC).", "HSE06 single point (38 atoms, 24 k-points, spin-polarised): 9.4 min on 32 vCPUs (AMD EPYC).", "HSE06 single point with band energies (38 atoms, 24 k-points, bands at 5 k-points, spin-polarised): 4.6 min on 16 vCPUs (AMD EPYC).", "r²SCAN+U single point with independent-particle optics, 2 runs (38 atoms, 256 k-points, spin-polarised): 10 min (1 k-point for the optics, 73 empty bands) and 2.3 h (132 empty bands) on 16 vCPUs (AMD EPYC).", "Together these used 47 vCPU-hours."]}}